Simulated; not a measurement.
{"formula": "CdSnP2", "space_group": "I-42d", "property": "an insulator's quasiparticle gap, as photoemission measures it", "method": {"name": "G₀W₀, starting from the crystal as relaxed in r²SCAN+rVV10", "program": "dft", "settings": {"start": "r²SCAN"}, "as_run": ["G₀W₀ from r²SCAN, by the DFT code, on the structure that r²SCAN+rVV10 relaxed in the DFT code, with the screening's full dependence on frequency and without spin–orbit coupling or phonons."], "by_quantity": ["band gap, least direct gap: G₀W₀ from r²SCAN"], "in_general": "One step of many-body perturbation theory corrects a starting functional's band edges for screened exchange and correlation. Excitons, phonons and spin–orbit coupling, which usually lower absorption edges, are left out. Started from r²SCAN it averaged 0.1 eV above 24 simple solids' measured gaps, and started from HSE06 0.3, scattering by 0.2. From r²SCAN, shallow filled d levels left gaps too narrow, by 1.4 eV in CuCl and 0.5 in ZnO, probably partly because our basis is incomplete. The DFT code calculates the quasiparticle levels. Our own scripts extrapolate them in plane waves and k-points, interpolate the corrections onto the crystal's denser bands, and for heavy atoms may estimate spin–orbit coupling from its effect in r²SCAN."}, "notes": ["G₀W₀ from r²SCAN, by the DFT code, on the structure that r²SCAN+rVV10 relaxed in the DFT code, with the screening's full dependence on frequency and without spin–orbit coupling or phonons."], "structure": {"cell": {"a": 5.911, "c": 11.551}, "sites": [["Cd", "4a", 0, 0, 0], ["Sn", "4b", 0, 0, 0.5], ["P", "8d", 0.2571, 0.25, 0.125]], "relaxed_in": "r²SCAN+rVV10", "starting_structure": "a calculated one from the Materials Project"}, "values": {"band_gap_by_G₀W₀_from_r²SCAN_in_eV": 1.17, "least_direct_gap_by_G₀W₀_from_r²SCAN_in_eV": 1.17, "excess_of_the_least_direct_gap_over_the_band_gap_by_G₀W₀_from_r²SCAN_in_eV": 0}, "notes_on_the_results": {"notes": ["Band gap by G₀W₀: 1.17 eV, direct, at Γ.", "In r²SCAN without rVV10, G₀W₀'s two edge states lie 0.84 eV apart. With bare exact exchange in place of r²SCAN's exchange and correlation they would lie 5.9 eV apart, so screening takes back 4.7 eV. The quasiparticles' weights Z are 0.75 at the top and 0.77 at the bottom.", "Convergence: 75 k-points, with the screening and the empty bands cut off at 100 eV, give an unconverged 1.16 eV. Extrapolating the mesh, from 32 and 75 points, changes that by +0.04 eV. Extrapolating the basis, by runs with harder PAW files and cutoffs of up to 260 eV on a coarser mesh, and by a remainder that is fitted to higher cutoffs in small cells, changes it by −0.03 eV. The numerical error is about ±0.06 eV, mostly from the basis.", "Spin–orbit coupling changes r²SCAN's gap by under 0.02 eV."], "on_the_method": {"caveats": ["The numerical error is about ±0.06 eV, mostly from the basis."], "uncertainty_of_the_calculation": {"band gap": "0.06 eV"}}}, "run_times": {"this_calculation": ["G₀W₀@r²SCAN quasiparticle energies with their ground state, 5 runs (8 atoms): from 39 s (4 k-points, 502 bands, 100 eV screening cutoff) to 66 min (4 k-points, 1,973 bands, 260 eV screening cutoff) on 4 vCPUs, summing to 77 min.", "G₀W₀@r²SCAN quasiparticle energies with their ground state (8 atoms, 75 k-points, 502 bands, 100 eV screening cutoff): 4.2 min on 16 vCPUs (AMD EPYC).", "r²SCAN+rVV10 single point with band energies (8 atoms, 147 k-points, bands at 11 k-points): 18 s on 4 vCPUs (AMD EPYC).", "r²SCAN single point, 2 runs (8 atoms): 5 s (75 k-points) and 7 s (200 k-points) on 4 vCPUs (AMD EPYC).", "r²SCAN single point with band energies, 2 runs (8 atoms, 147 k-points): 8 s (bands at 3 k-points) and 15 s (bands at 70 k-points) on 4 vCPUs (AMD EPYC).", "r²SCAN+SOC single point with band energies (8 atoms, 75 k-points, with a search for the band edges over many further k-points): 24 s on 16 vCPUs (AMD EPYC).", "Together these used 6.4 vCPU-hours."]}}